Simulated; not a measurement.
{"formula": "YMgGa", "space_group": "P-62m", "property": "surface energy and work function", "of": {"face": "(0 0 0 1)", "terminations": ["Mg3Ga2, with Y3Ga at 2.21 Å beneath it as cut", "Y3Ga, with Mg3Ga2 at 2.21 Å beneath it as cut"]}, "method": {"name": "r²SCAN on a slab", "program": "dft", "known_error": "In our r²SCAN tests, work functions were 0.2 eV too low on average and up to 0.7 (37 faces of 16 crystals), and five elements' mean surface energies within 21% of measurement; compounds' are untested."}, "notes": ["The surface stress is rough: in our test on one face of a metal, it went from 0.8 to 1.9 N/m with the mesh and the thickness.", "The cut breaks 19.7 Y–Mg (3.27 to 3.48 Å), 13.1 Y–Ga (3.10 Å) and 6.6 Mg–Ga (2.83 Å) bonds per nm², for the two new faces together.", "The slab's two sides differ, so its energy and stress are their means, and any pair of numbers is in the order of the terminations.", "The slab is bare and stoichiometric. A learned potential (PET-OMat) chose its cut and starting positions, from which r²SCAN relaxed it, with its middle held. A reconstruction may have been missed, and no other thickness was tried."], "values": {"mean_surface_energy_J_per_m2": 1.42, "work_function_eV": [3.68, 3.44], "mean_tensile_surface_stress_averaged_over_directions_N_per_m": -0.1, "outer_atoms_move_out_from_slab_middle_A": [{"Mg": -0.06, "Ga": -0.31}, {"Y": -0.12, "Ga": 0.12}]}, "structure": {"cell": {"a": 7.269, "c": 4.425}, "sites": [["Y", "3f", 0.426, 0, 0], ["Mg", "3g", 0.757, 0, 0.5], ["Ga", "1a", 0, 0, 0], ["Ga", "2d", "1/3", "2/3", 0.5]], "relaxed_in": "r²SCAN", "starting_structure": "a measured one from the Crystallography Open Database", "slab": {"atoms": 27, "thickness_A": 13.3, "surface_cell": {"a": 7.27, "b": 7.27, "gamma": 120.0}}}, "ground_state": {"method": "r²SCAN", "program": "dft", "energy_above_hull_meV_per_atom": 0, "magnetic_order": "none"}, "run_times": {"this_property": ["The learned potential PET-OMat, first guess at the structure, which DFT may not use (9 atoms): 8 s on 4 vCPUs (AMD EPYC).", "The learned potential PET-OMat, screening and relaxations of candidate slabs, 3 runs (at most 112 atoms): from 25 s (1 face) to 3.6 min (11 faces) on 16 vCPUs (AMD EPYC), summing to 4.9 min.", "r²SCAN relaxation in a fixed cell, 5 runs (cell with vacuum): from 27 s (18 atoms, 45 k-points, 5 steps) to 45 s (36 atoms, 25 k-points, 4 steps) on 16 vCPUs (AMD EPYC), summing to 2.6 min.", "r²SCAN single point, 5 runs (cell with vacuum): from 26 s (27 atoms, 64 k-points) to 55 s (36 atoms, 49 k-points) on 16 vCPUs, summing to 3.1 min.", "r²SCAN single point, 3 runs (9 atoms): from 17 s (960 k-points) to 56 s (1,176 k-points) on 4 vCPUs (AMD EPYC), summing to 2.1 min.", "Together these used 3.0 vCPU-hours.", "These runs were for 5 cuts of its faces together."]}}